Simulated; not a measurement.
{"formula": "Hf4Co7Ge6", "space_group": "Im-3m", "property": "magnetic ground state among collinear orders", "method": {"name": "r²SCAN", "program": "dft", "known_error": "On metals of V to Ni other than oxides and halides in our tests, it told rightly whether a magnet has a net moment or is an antiferromagnet in 82 of 96, made strong magnets' net moments 14% too large on average, and gave moments to 13 of 22 that have no magnetic order. Its competing phases and elements may have used one too. Put on one zero, their energies agreed within 0.13 meV per atom in nine of ten, but about one magnetic run in fifty ended in another state."}, "notes": ["The moments are spins alone, and a site's is that within a sphere whose radius is about 0.4 of its atom's shortest bond.", "A label such as Co1 counts that element's sites, in the structure's order.", "The values with spin–orbit coupling rest on a further run, with no atom moved and the spins started along c. All the others leave it out.", "The polarisation is averaged over about 0.1 eV.", "Moments that are too large can reverse the polarisation's sign, as they do in iron.", "In our tests r²SCAN made most magnetic metals' net moments too large, a few by over half. A weak moment can be several times too large, and even a large one may not be real."], "caution": "Some of these results are doubtful; see the notes after them.", "values": {"magnetic_order": "ferrimagnetic", "kind_of_order_is_decided_in_this_method": true, "net_moment_μB_per_formula_unit": 0.99, "magnetisation_T": 0.049, "site_moments_μB": {"Co1": 0.1, "Co2": [0.76, -1.01]}, "spin_polarisation_at_fermi_level_percent": 95, "with_spin_orbit": {"sizes_of_spin_moments_μB": {"Co": {"from": 0.1, "to": 1.0}}, "net_spin_moment_μB_per_formula_unit": 0.97}, "without_it_on_the_same_k_points": {"sizes_of_spin_moments_μB": {"Co": {"from": 0.09, "to": 1.01}}, "net_spin_moment_μB_per_formula_unit": 0.98}, "list_of_orders": [{"order": "spins opposed in 2/3 of the Co2–Co2 pairs at 2.75 Å, 1/3 of the Co1–Co2 pairs at 4.35 Å and none of the Co1–Co1 pairs at 6.74 Å", "energy_meV_per_magnetic_atom": -8.2}, {"order": "parallel spins (0.3 μB on only 1/7 of the Co)", "energy_meV_per_magnetic_atom": 0}, {"order": "spins opposed in all of the Co1–Co1 pairs at 6.74 Å (0.3 μB on only 1/7 of the Co)", "energy_meV_per_magnetic_atom": 2.5}]}, "structure": {"cell": {"a": 7.8}, "sites": [["Hf", "8c", 0.25, 0.25, 0.25], ["Co", "2a", 0, 0, 0], ["Co", "12d", 0.25, 0, 0.5], ["Ge", "12e", 0.3164, 0, 0]], "relaxed_in": "r²SCAN", "starting_structure": "a calculated one from the Materials Project"}, "ground_state": {"method": "r²SCAN", "program": "dft", "energy_above_hull_meV_per_atom": 0}, "notes_on_the_results": {"notes": ["By their coarse meshes of k-points, the list's energies can be several meV off.", "Spins are opposed in 2/3 of the Co2–Co2 pairs at 2.76 Å and in none at 3.90 Å.", "This is the lowest state found from five collinear starts. The list's distances and energies, per magnetic atom, are from rougher runs with fewer k-points, on the structure relaxed from parallel spins. The order that ends lowest has 2/3 of Co2–Co2 at 2.75 Å opposed. With the two compared states relaxed and with the full k-points, this state lies 13.7 meV per magnetic atom below parallel spins. The list leaves out the state without moments, which lies at +3.4. The atoms that count as magnetic here are 6/7 of the Co.", "In its magnetic order, a distortion strains the crystal by up to 0.2% and shifts atoms by up to 0.02 Å, which is averaged out in the structure that is given.", "The minority spin has a gap of 0.28 eV, with the Fermi level within 0.05 eV of its upper edge."]}}